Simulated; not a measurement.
{"series": "Ru(MeCp)2* → Ru(cyclo[C(CH2)CHCHCHCH])(MeCp)* + H* (MeCp is methylcyclopentadienyl, C6H7) on Ru(0001)", "what_changes": "the layer that covers the face", "about": "These values are gathered from the members' own records, and the series may have further members that aren't given here. A pair of members is compared in the methods that have both. The methods disagree on it if two put it in opposite orders, each by more than any stated margin, and it's otherwise too close to tell if one is within that margin. Signs are counted likewise. A percentage is null where the mean size is within the margin. Agreement between methods doesn't show that they're right.", "quantities": [{"quantity": "the top above the free molecule, in eV", "methods_and_checks": ["Plane-wave PAW DFT. rev-vdW-DF2 made the structures and vibrations, from starts that learned potentials proposed, and r²SCAN+rVV10, optB88-vdW and RPBE are single points on those structures. optB88-vdW is close kin to rev-vdW-DF2, so their agreement shows little. RPBE has no dispersion, so it binds large fragments too weakly, to the slab and to each other. A star marks what is adsorbed. Energies are electronic, with no zero-point energy unless they say so. PET-MAD ran with D3 dispersion. A covered cell keeps its whole layer, and no barrier to getting through that is counted. Against 15 barriers of small molecules on Ru, Rh, Ir and NiAl, derived from measurements (three are those of functionals that match molecular beams, one of them RPBE), the mean absolute error was 0.41 eV (46% of the mean size) in rev-vdW-DF2, 0.50 (55%) in r²SCAN+rVV10, 0.35 (39%) in optB88-vdW and 0.16 (18%) in RPBE. On average rev-vdW-DF2 put the 7 from the gas 0.56 eV (77%) too low, the 5 splittings on the surface 0.29 eV (31%) too low and the 3 recombinations 0.28 eV (22%) too high. In rev-vdW-DF2, 29 differences between them of over 0.2 eV (0.87 on average) were 58% off, and 86% had the right sign. So rev-vdW-DF2 missed our pass mark (0.2 eV and 25%, with differences under 50% off and 85% right in sign). RPBE met it. Trends between faces are barely tested. No measured case had a halogen, a precursor or a large ligand, or was on Mo or a silicide. That check is of clean faces. Among spectators only two values were checked, water's binding among O on Ru and CO's barrier to burning among O on Rh (with 0.44 of a layer, against the measured 0.5), and the mean absolute error was 0.18 eV (20% of the mean size) in rev-vdW-DF2, 0.33 (37%) in r²SCAN+rVV10, 0.18 (21%) in optB88-vdW and 0.27 (30%) in RPBE. These are too few for a pass."], "members": [{"member": "none", "rev-vdW-DF2": -0.86, "r²SCAN+rVV10": -1.23, "optB88-vdW": -0.72, "RPBE": 1.19}, {"member": "(MeCp)*, 2 in the cell, or 1.3 a nm² (MeCp is methylcyclopentadienyl, C6H7)", "note": "Its own record lists doubts.", "rev-vdW-DF2": -0.36, "r²SCAN+rVV10": -0.68, "optB88-vdW": -0.28, "RPBE": 1.73}, {"member": "CO*, 12 in the cell, or 7.5 a nm²", "note": "Its own record lists doubts.", "rev-vdW-DF2": -1.4, "r²SCAN+rVV10": -1.65, "optB88-vdW": -1.1, "RPBE": 2.15}, {"member": "NH*, 12 in the cell, or 7.5 a nm²", "note": "Its own record lists doubts. ", "rev-vdW-DF2": 0.04, "r²SCAN+rVV10": -0.37, "optB88-vdW": 0.14, "RPBE": 2.38}, {"member": "O*, 12 in the cell, or 7.5 a nm²", "note": "Its own record lists doubts.", "rev-vdW-DF2": -0.53, "r²SCAN+rVV10": -0.84, "optB88-vdW": -0.43, "RPBE": 1.64}, {"member": "H*, 16 in the cell, or 10.1 a nm²", "note": "Its own record lists doubts.", "rev-vdW-DF2": -0.55, "r²SCAN+rVV10": -0.93, "optB88-vdW": -0.45, "RPBE": 1.5}], "agreement": {"margin": 0.05, "all methods but RPBE": {"on_each_member's_sign": {"agree": 5, "disagree": 1}, "on_each_pair's_order": {"agree": 14, "disagree": 0, "too_close_to_tell": 1}}, "all methods": {"on_each_member's_sign": {"agree": 0, "disagree": 6}, "on_each_pair's_order": {"agree": 10, "disagree": 4, "too_close_to_tell": 1}}, "r²SCAN+rVV10 against rev-vdW-DF2": {"on_each_member's_sign": {"agree": 5, "disagree": 0, "too_close_to_tell": 1}, "on_each_pair's_order": {"agree": 14, "disagree": 0, "too_close_to_tell": 1}, "mean_difference": -0.34, "mean_absolute_difference_as_percent_of_the_mean_size": 54.5, "mean_absolute_difference_in_changes_between_members_as_percent_of_their_mean_size": 12.2}, "optB88-vdW against rev-vdW-DF2": {"on_each_member's_sign": {"agree": 5, "disagree": 0, "too_close_to_tell": 1}, "on_each_pair's_order": {"agree": 14, "disagree": 0, "too_close_to_tell": 1}, "mean_difference": 0.137, "mean_absolute_difference_as_percent_of_the_mean_size": 21.9, "mean_absolute_difference_in_changes_between_members_as_percent_of_their_mean_size": 14.0}, "RPBE against rev-vdW-DF2": {"on_each_member's_sign": {"agree": 0, "disagree": 5, "too_close_to_tell": 1}, "on_each_pair's_order": {"agree": 10, "disagree": 4, "too_close_to_tell": 1}, "mean_difference": 2.38, "mean_absolute_difference_as_percent_of_the_mean_size": 381.0, "mean_absolute_difference_in_changes_between_members_as_percent_of_their_mean_size": 96.9}}}]}